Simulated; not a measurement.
{"material": "monolayer GeSe on Sn(100)", "family": "contacts to monolayer semiconductors", "design": {"channel": "GeSe", "contact": "Sn", "face": null}, "system": "monolayer GeSe on Sn(100)", "channel": "GeSe", "contact": "Sn", "contact_structure": "white tin", "contact_face": "(100)", "method": "One unstrained sheet on a slab of the contact, relaxed in r²SCAN+rVV10 by our DFT code, with 0.1 eV of Gaussian smearing, from a structure that the learned potential PET-MAD had chosen and relaxed. The free sheet's HSE06 band edges, with spin–orbit shifts from r²SCAN in VASP, are placed by the electrostatic potential at the sheet's innermost atoms. The values are the cells' weighted mean.", "check_against_measurements": {"summary": "Against published spectra of 18 monolayers on clean conductors (such as those of Bruix et al.), hole barriers were 0.20 eV off (root mean square, and 0.64 at worst), and the change from one channel to another 0.13 eV off, while three monolayer transistors' electron barriers (Xing et al. and Liu et al.) were 0.16 to 0.63 eV under the calculated ones. The change from one contact to another is much less sure: in those spectra it was 0.23 eV off, no better than predicting no change (0.20), and in devices, mostly of thicker flakes that were calculated as one sheet, it was 0.34 eV off against 0.42, a gain that rests on one laboratory's series, with only 5 of 14 large calculated changes measured at half their size or more. One more measured contact gave no result, as its relaxation didn't settle. A later comparison, with one spectrum each of MoSSe, WSSe, PtTe₂, phosphorene, arsenene and PbI₂ (such as that of Sakano et al.), was worse: their hole barriers were 0.38 eV off (0.73 for phosphorene), and a change of channel 0.41 eV, against 0.73 for predicting none. Beyond those, only the dichalcogenides of Mo and W, PtSe₂, InSe and GaSe were compared. The other properties, the metallic compounds and most of the other contacts weren't.", "properties": {"electron barrier": {"bar": "missed, with an error of 0.23 eV in a change of contact in spectra, against 0.20 for predicting no change, though it met the bar in devices and, over all the spectra, for a change of channel", "least_change_taken_as_resolved": "0.45 eV"}, "hole barrier": {"bar": "missed, with an error of 0.23 eV in a change of contact in spectra, against 0.20 for predicting no change, though it met the bar in devices and, over all the spectra, for a change of channel", "least_change_taken_as_resolved": "0.45 eV"}}, "failed": {"a barrier's change between two contacts, against spectra": "an error in a change of 0.23 eV, against a bar of 0.40 and 0.20 for predicting no change, though it beat that against devices"}}, "limits": "This is an ideal, clean and static contact to an undoped sheet, unlike a metal that is evaporated straight onto one. The free sheet's edges are moved rigidly, which leaves out the contact's screening of the gap and the mixing of their states. Barriers read from transistors can be far lower. Only pure Fe, Co and Ni have spin, and no charge density wave is looked for, though a contact's free top layer can relax into one. The sheet can shift one thin slab's work function by up to about 0.3 eV.", "definitions": "The electron barrier is the sheet's conduction edge less the Fermi level, and the hole barrier the Fermi level less its valence edge. The spacing is between the two facing planes of atoms. The work of separation parts the two without letting either relax.", "free_sheet": {"structure": "puckered", "lattice_A": [3.768, 4.628], "ionisation_energy_eV": 5.114, "electron_affinity_eV": 3.244}, "values": {"electron_barrier_eV": 0.896, "hole_barrier_eV": 0.974, "work_function_of_slab_underside_eV": 4.155, "vacuum_level_change_on_adding_sheet_eV": 0.147, "rigid_work_of_separation_J_per_m2": 0.535, "spacing_between_outer_planes_A": 3.211}, "cells": [{"contact_thickness": "4 planes", "contact_strains": [-0.0256, -0.0342], "area_A2": 104.64, "weight": 0.5, "values": {"electron_barrier_eV": 0.866, "hole_barrier_eV": 1.005, "work_function_of_slab_underside_eV": 4.088, "vacuum_level_change_on_adding_sheet_eV": 0.176, "rigid_work_of_separation_J_per_m2": 0.539, "spacing_between_outer_planes_A": 3.208}, "largest_force_eV_per_A": 0.039, "structure_from_learned_potential": {"cell_A": [[0.0, 9.256, 0.0], [-11.305, 0.0, 0.0], [0.0, 0.0, 28.719]], "symbols": ["Ge", "Ge", "Se", "Se", "Ge", "Ge", "Se", "Se", "Ge", "Ge", "Se", "Se", "Ge", "Ge", "Se", "Se", "Ge", "Ge", "Se", "Se", "Ge", "Ge", "Se", "Se", "Sn", "Sn", "Sn", "Sn", "Sn", "Sn", "Sn", "Sn", "Sn", "Sn", "Sn", "Sn", "Sn", "Sn", "Sn", "Sn", "Sn", "Sn", "Sn", "Sn", "Sn", "Sn", "Sn", "Sn", "Sn", "Sn", "Sn", "Sn", "Sn", "Sn", "Sn", "Sn", "Sn", "Sn", "Sn", "Sn", "Sn", "Sn", "Sn", "Sn", "Sn", "Sn", "Sn", "Sn", "Sn", "Sn", "Sn", "Sn"], "positions_A": [[-17.939, 4.654, 18.982], [-16.03, 6.934, 21.719], [-17.933, 5.255, 21.472], [-16.038, 7.5, 19.218], [-17.9, 9.259, 18.939], [-16.074, 11.601, 21.659], [-17.932, 9.87, 21.439], [-16.07, 12.156, 19.17], [-14.164, 4.602, 18.94], [-12.298, 6.938, 21.717], [-14.161, 5.223, 21.469], [-12.287, 7.5, 19.217], [-14.161, 9.156, 19.013], [-12.251, 11.599, 21.66], [-14.16, 9.921, 21.426], [-12.257, 12.157, 19.173], [-10.39, 4.656, 18.983], [-8.508, 6.978, 21.625], [-10.389, 5.261, 21.472], [-8.507, 7.529, 19.09], [-10.421, 9.254, 18.938], [-8.512, 11.577, 21.661], [-10.389, 9.866, 21.439], [-8.513, 12.16, 19.169], [-5.634, 5.997, 15.887], [-0.024, 5.984, 15.896], [-5.65, 2.914, 15.804], [-0.004, 2.899, 15.803], [-5.686, -0.144, 15.867], [0.026, -0.152, 15.875], [-8.484, 7.057, 15.849], [-2.83, 7.072, 15.768], [-8.483, 3.988, 15.825], [-2.826, 3.965, 15.846], [-8.483, 0.924, 15.8], [-2.834, 0.821, 16.217], [-8.479, 4.629, 12.896], [-2.826, 4.629, 12.896], [-8.479, 1.544, 12.896], [-2.826, 1.544, 12.896], [-8.479, 7.714, 12.896], [-2.826, 7.714, 12.896], [-11.305, 5.401, 12.895], [-5.652, 5.401, 12.895], [-11.305, 2.315, 12.895], [-5.652, 2.315, 12.895], [-11.305, 8.486, 12.895], [-5.652, 8.486, 12.895], [-0.0, 3.088, 9.935], [-5.653, 3.088, 9.935], [-0.0, 0.003, 9.935], [-5.653, 0.003, 9.935], [-0.0, 6.173, 9.935], [-5.653, 6.173, 9.935], [-2.826, 3.859, 9.935], [-8.478, 3.859, 9.935], [-2.826, 0.774, 9.935], [-8.478, 0.774, 9.935], [-2.826, 6.945, 9.935], [-8.478, 6.945, 9.935], [-2.827, 1.547, 7.001], [-8.479, 1.547, 7.001], [-2.827, 7.717, 7.001], [-8.479, 7.717, 7.001], [-2.827, 4.632, 7.001], [-8.479, 4.632, 7.001], [-5.652, 2.318, 7.0], [0.0, 2.318, 7.0], [-5.652, 8.489, 7.0], [0.0, 8.489, 7.0], [-5.652, 5.403, 7.0], [0.0, 5.403, 7.0]]}, "structure_after_dft": {"cell_A": [[0.0, 9.256, 0.0], [-11.305, 0.0, 0.0], [0.0, 0.0, 28.719]], "symbols": ["Ge", "Ge", "Se", "Se", "Ge", "Ge", "Se", "Se", "Ge", "Ge", "Se", "Se", "Ge", "Ge", "Se", "Se", "Ge", "Ge", "Se", "Se", "Ge", "Ge", "Se", "Se", "Sn", "Sn", "Sn", "Sn", "Sn", "Sn", "Sn", "Sn", "Sn", "Sn", "Sn", "Sn", "Sn", "Sn", "Sn", "Sn", "Sn", "Sn", "Sn", "Sn", "Sn", "Sn", "Sn", "Sn", "Sn", "Sn", "Sn", "Sn", "Sn", "Sn", "Sn", "Sn", "Sn", "Sn", "Sn", "Sn", "Sn", "Sn", "Sn", "Sn", "Sn", "Sn", "Sn", "Sn", "Sn", "Sn", "Sn", "Sn"], "positions_A": [[-17.961, 4.647, 18.987], [-16.023, 6.95, 21.695], [-17.935, 5.264, 21.476], [-16.02, 7.516, 19.203], [-17.882, 9.257, 18.948], [-16.073, 11.606, 21.632], [-17.924, 9.858, 21.482], [-16.067, 12.164, 19.138], [-14.16, 4.61, 18.954], [-12.301, 6.951, 21.697], [-14.162, 5.23, 21.534], [-12.305, 7.514, 19.205], [-14.162, 9.236, 19.012], [-12.25, 11.607, 21.638], [-14.162, 9.919, 21.478], [-12.254, 12.165, 19.145], [-10.363, 4.648, 18.992], [-8.508, 6.988, 21.563], [-10.389, 5.265, 21.481], [-8.509, 7.537, 19.043], [-10.442, 9.252, 18.947], [-8.51, 11.55, 21.688], [-10.4, 9.86, 21.485], [-8.51, 12.141, 19.207], [-5.634, 6.044, 15.888], [-0.023, 6.043, 15.887], [-5.654, 2.937, 15.792], [-0.002, 2.936, 15.791], [-5.673, -0.124, 15.892], [0.016, -0.124, 15.9], [-8.482, 7.019, 15.825], [-2.828, 7.078, 15.779], [-8.48, 3.957, 15.854], [-2.828, 3.966, 15.906], [-8.481, 0.884, 15.801], [-2.828, 0.863, 15.973], [-8.479, 4.629, 12.899], [-2.826, 4.629, 12.899], [-8.479, 1.544, 12.899], [-2.826, 1.544, 12.899], [-8.479, 7.714, 12.899], [-2.826, 7.714, 12.899], [-11.305, 5.401, 12.898], [-5.652, 5.401, 12.898], [-11.305, 2.315, 12.898], [-5.652, 2.315, 12.898], [-11.305, 8.486, 12.898], [-5.652, 8.486, 12.898], [-0.0, 3.088, 9.926], [-5.653, 3.088, 9.926], [-0.0, 0.003, 9.926], [-5.653, 0.003, 9.926], [-0.0, 6.173, 9.926], [-5.653, 6.173, 9.926], [-2.826, 3.859, 9.925], [-8.478, 3.859, 9.925], [-2.826, 0.774, 9.925], [-8.478, 0.774, 9.925], [-2.826, 6.945, 9.925], [-8.478, 6.945, 9.925], [-2.827, 1.547, 7.018], [-8.479, 1.547, 7.018], [-2.827, 7.717, 7.018], [-8.479, 7.717, 7.018], [-2.827, 4.632, 7.018], [-8.479, 4.632, 7.018], [-5.652, 2.318, 7.017], [0.0, 2.318, 7.017], [-5.652, 8.489, 7.017], [0.0, 8.489, 7.017], [-5.652, 5.403, 7.017], [0.0, 5.403, 7.017]]}}, {"contact_thickness": "5 planes", "contact_strains": [-0.0256, -0.0342], "area_A2": 104.64, "weight": 0.5, "values": {"electron_barrier_eV": 0.927, "hole_barrier_eV": 0.944, "work_function_of_slab_underside_eV": 4.223, "vacuum_level_change_on_adding_sheet_eV": 0.119, "rigid_work_of_separation_J_per_m2": 0.531, "spacing_between_outer_planes_A": 3.214}, "largest_force_eV_per_A": 0.013, "structure_from_learned_potential": {"cell_A": [[0.0, 9.256, 0.0], [-11.305, 0.0, 0.0], [0.0, 0.0, 31.687]], "symbols": ["Ge", "Ge", "Se", "Se", "Ge", "Ge", "Se", "Se", "Ge", "Ge", "Se", "Se", "Ge", "Ge", "Se", "Se", "Ge", "Ge", "Se", "Se", "Ge", "Ge", "Se", "Se", "Sn", "Sn", "Sn", "Sn", "Sn", "Sn", "Sn", "Sn", "Sn", "Sn", "Sn", "Sn", "Sn", "Sn", "Sn", "Sn", "Sn", "Sn", "Sn", "Sn", "Sn", "Sn", "Sn", "Sn", "Sn", "Sn", "Sn", "Sn", "Sn", "Sn", "Sn", "Sn", "Sn", "Sn", "Sn", "Sn", "Sn", "Sn", "Sn", "Sn", "Sn", "Sn", "Sn", "Sn", "Sn", "Sn", "Sn", "Sn", "Sn", "Sn", "Sn", "Sn", "Sn", "Sn", "Sn", "Sn", "Sn", "Sn", "Sn", "Sn"], "positions_A": [[-17.952, 4.695, 21.951], [-16.043, 6.974, 24.684], [-17.946, 5.295, 24.44], [-16.054, 7.54, 22.183], [-17.918, 9.297, 21.906], [-16.089, 11.638, 24.625], [-17.948, 9.907, 24.406], [-16.086, 12.193, 22.134], [-14.179, 4.639, 21.906], [-12.316, 6.974, 24.687], [-14.177, 5.257, 24.434], [-12.303, 7.535, 22.187], [-14.175, 9.198, 21.973], [-12.266, 11.634, 24.627], [-14.175, 9.958, 24.394], [-12.271, 12.194, 22.139], [-10.407, 4.695, 21.953], [-8.522, 7.017, 24.594], [-10.404, 5.3, 24.44], [-8.521, 7.562, 22.06], [-10.435, 9.284, 21.906], [-8.527, 11.615, 24.629], [-10.403, 9.903, 24.405], [-8.528, 12.203, 22.136], [-5.636, 5.997, 18.859], [-0.024, 5.984, 18.873], [-5.649, 2.913, 18.773], [-0.005, 2.9, 18.771], [-5.687, -0.148, 18.831], [0.026, -0.15, 18.845], [-8.486, 7.068, 18.815], [-2.83, 7.085, 18.739], [-8.484, 3.994, 18.794], [-2.825, 3.982, 18.812], [-8.481, 0.931, 18.768], [-2.836, 0.841, 19.147], [-8.479, 4.629, 15.864], [-2.826, 4.629, 15.864], [-8.479, 1.544, 15.864], [-2.826, 1.544, 15.864], [-8.479, 7.714, 15.864], [-2.826, 7.714, 15.864], [-11.305, 5.401, 15.864], [-5.652, 5.401, 15.864], [-11.305, 2.315, 15.864], [-5.652, 2.315, 15.864], [-11.305, 8.486, 15.864], [-5.652, 8.486, 15.864], [-0.0, 3.088, 12.908], [-5.653, 3.088, 12.908], [-0.0, 0.003, 12.908], [-5.653, 0.003, 12.908], [-0.0, 6.173, 12.908], [-5.653, 6.173, 12.908], [-2.826, 3.859, 12.907], [-8.478, 3.859, 12.907], [-2.826, 0.774, 12.907], [-8.478, 0.774, 12.907], [-2.826, 6.945, 12.907], [-8.478, 6.945, 12.907], [-2.827, 1.547, 9.935], [-8.479, 1.547, 9.935], [-2.827, 7.717, 9.935], [-8.479, 7.717, 9.935], [-2.827, 4.632, 9.935], [-8.479, 4.632, 9.935], [-5.652, 2.318, 9.935], [0.0, 2.318, 9.935], [-5.652, 8.489, 9.935], [0.0, 8.489, 9.935], [-5.652, 5.403, 9.935], [0.0, 5.403, 9.935], [-5.653, 0.006, 7.001], [-0.001, 0.006, 7.001], [-5.653, 6.176, 7.001], [-0.001, 6.176, 7.001], [-5.653, 3.091, 7.001], [-0.001, 3.091, 7.001], [-8.479, 0.777, 7.0], [-2.826, 0.777, 7.0], [-8.479, 6.947, 7.0], [-2.826, 6.947, 7.0], [-8.479, 3.862, 7.0], [-2.826, 3.862, 7.0]]}, "structure_after_dft": {"cell_A": [[0.0, 9.256, 0.0], [-11.305, 0.0, 0.0], [0.0, 0.0, 31.687]], "symbols": ["Ge", "Ge", "Se", "Se", "Ge", "Ge", "Se", "Se", "Ge", "Ge", "Se", "Se", "Ge", "Ge", "Se", "Se", "Ge", "Ge", "Se", "Se", "Ge", "Ge", "Se", "Se", "Sn", "Sn", "Sn", "Sn", "Sn", "Sn", "Sn", "Sn", "Sn", "Sn", "Sn", "Sn", "Sn", "Sn", "Sn", "Sn", "Sn", "Sn", "Sn", "Sn", "Sn", "Sn", "Sn", "Sn", "Sn", "Sn", "Sn", "Sn", "Sn", "Sn", "Sn", "Sn", "Sn", "Sn", "Sn", "Sn", "Sn", "Sn", "Sn", "Sn", "Sn", "Sn", "Sn", "Sn", "Sn", "Sn", "Sn", "Sn", "Sn", "Sn", "Sn", "Sn", "Sn", "Sn", "Sn", "Sn", "Sn", "Sn", "Sn", "Sn"], "positions_A": [[-17.963, 4.683, 21.991], [-16.039, 6.983, 24.703], [-17.95, 5.296, 24.486], [-16.036, 7.529, 22.206], [-17.894, 9.281, 21.941], [-16.083, 11.63, 24.643], [-17.94, 9.889, 24.462], [-16.08, 12.184, 22.15], [-14.174, 4.635, 21.968], [-12.313, 6.984, 24.704], [-14.176, 5.258, 24.529], [-12.315, 7.527, 22.207], [-14.174, 9.251, 21.995], [-12.268, 11.63, 24.65], [-14.175, 9.944, 24.462], [-12.271, 12.184, 22.159], [-10.392, 4.683, 21.996], [-8.521, 7.019, 24.588], [-10.4, 5.298, 24.489], [-8.521, 7.557, 22.053], [-10.455, 9.274, 21.94], [-8.524, 11.587, 24.679], [-10.41, 9.889, 24.465], [-8.525, 12.18, 22.197], [-5.629, 6.028, 18.878], [-0.024, 6.025, 18.878], [-5.649, 2.934, 18.796], [-0.001, 2.93, 18.794], [-5.689, -0.132, 18.874], [0.035, -0.131, 18.886], [-8.479, 7.061, 18.832], [-2.826, 7.109, 18.772], [-8.479, 3.993, 18.851], [-2.824, 4.006, 18.889], [-8.478, 0.939, 18.794], [-2.829, 0.884, 18.991], [-8.479, 4.629, 15.846], [-2.826, 4.629, 15.846], [-8.479, 1.544, 15.846], [-2.826, 1.544, 15.846], [-8.479, 7.714, 15.846], [-2.826, 7.714, 15.846], [-11.305, 5.401, 15.845], [-5.652, 5.401, 15.845], [-11.305, 2.315, 15.845], [-5.652, 2.315, 15.845], [-11.305, 8.486, 15.845], [-5.652, 8.486, 15.845], [-0.0, 3.088, 12.887], [-5.653, 3.088, 12.887], [-0.0, 0.003, 12.887], [-5.653, 0.003, 12.887], [-0.0, 6.173, 12.887], [-5.653, 6.173, 12.887], [-2.826, 3.859, 12.887], [-8.478, 3.859, 12.887], [-2.826, 0.774, 12.887], [-8.478, 0.774, 12.887], [-2.826, 6.945, 12.887], [-8.478, 6.945, 12.887], [-2.827, 1.547, 9.922], [-8.479, 1.547, 9.922], [-2.827, 7.717, 9.922], [-8.479, 7.717, 9.922], [-2.827, 4.632, 9.922], [-8.479, 4.632, 9.922], [-5.652, 2.318, 9.921], [0.0, 2.318, 9.921], [-5.652, 8.489, 9.921], [0.0, 8.489, 9.921], [-5.652, 5.403, 9.921], [0.0, 5.403, 9.921], [-5.653, 0.006, 6.968], [-0.001, 0.006, 6.968], [-5.653, 6.176, 6.968], [-0.001, 6.176, 6.968], [-5.653, 3.091, 6.968], [-0.001, 3.091, 6.968], [-8.479, 0.777, 6.967], [-2.826, 0.777, 6.967], [-8.479, 6.947, 6.967], [-2.826, 6.947, 6.967], [-8.479, 3.862, 6.967], [-2.826, 3.862, 6.967]]}}], "run_times": ["starting structure from the learned potential PET-MAD, 2 runs (72 to 84 atoms): 40 to 42 s each on 16 vCPUs (AMD EPYC).", "r²SCAN+rVV10 relaxation in our DFT code, 2 runs (72 to 84 atoms): 621 to 1,134 s each on 16 vCPUs (AMD EPYC, Intel Xeon).", "r²SCAN+rVV10 single point in our DFT code, 2 runs (72 to 84 atoms): 83 to 205 s each on 60 vCPUs (AMD EPYC, Intel Xeon).", "r²SCAN+rVV10 single points on the whole and its two parts in our DFT code, 2 runs (72 to 84 atoms): 217 to 254 s each on 16 vCPUs (AMD EPYC)."]}